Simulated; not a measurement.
{"material": "amorphous SiO₂/largely crystalline HfO₂ with an oxide layer of 75% Tc and 25% Nb", "family": "dipole layers between amorphous silica and largely crystalline hafnia", "design": {"dopant": "Nb", "codopant": "Tc", "share": 75}, "added_cations_1e14_per_cm2": {"Nb": 1.81, "Tc": 5.44}, "method": "Learned potentials made this structure. NEP89 quenched the two films, and PET-MAD relaxed them, and then, with every mass set to 25 u, melted the middle of the stack at 5000 K, held it at 3200 K for 4.5 ps, cooled it to 1400 K in 9 ps and then to 100 K, and relaxed it. r²SCAN at 500 eV (PAW, Γ point, dipole correction) then relaxed it for up to 12 steps, towards 0.12 eV/Å. Atoms tagged 0 stayed where the potentials put them, and those tagged 2 moved as one body. The undoped stacks' and crystalline oxides' values were calculated beforehand in the DFT code, with the same PAW files. A threshold shift is the vacuum step of a blank, which is the same stack with a layer of HfO₂, less this stack's. In trials with Tc alone, no chain of bonds joined the silica to the hafnia in 8 of 11 cells. The shift of such a cell is that of two separate faces with the oxide between them, and not of a bonded gate stack.", "check_against_measurements": "This method missed its check: for six elements, differences between mean shifts were 0.32 V off, where 0.25 was allowed and predicting no change gives 0.44. That supports a large change's direction, and not its size. The other quantities are unchecked. No measured shift was compared for Nb. No measured shift was compared for Tc.", "limits": "There is no silicon channel, gate metal or fixed charge, and the layer was put at the interface by hand. The potentials have no explicit long-range electrostatics. PET-MAD's energies favour large dipoles more than r²SCAN's do, so it probably exaggerates differences between layers. The slab's free faces can set its gap. The melt's height is fixed by an assumed volume for each oxide, which the added thickness mostly repeats.", "note": "This is one small glass. Its step scatters from glass to glass by 0.6 to 1.2 V, depending on the layer, so only the mean of many is a prediction. A state's shares are as the DFT code divides it among the atoms, and another division would give other shares.", "zero_of_the_shifts": "The blank only adds HfO₂ to HfO₂, which should shift nothing, yet its vacuum step lies 0.26 ± 0.05 V from that of the stack with no layer, for an unknown cause. So the zero of these shifts is unsure by about that much, and those from the blank were mostly more negative than the measured ones.", "r2SCAN": {"vacuum_step_hafnia_less_silica_eV": 0.594, "slab_gap_eV": 0.275, "highest_filled_state_shares": {"O": 0.96, "Si": 0.0, "Hf": 0.04, "Tc": 0.0, "Nb": 0.0}, "lowest_empty_state_shares": {"O": 0.47, "Si": 0.01, "Hf": 0.0, "Tc": 0.49, "Nb": 0.03}, "threshold_shift_V": -2.5, "largest_force_left_eV_per_angstrom": 0.494, "dopants": {"Nb": {"effective_coordination_number": 4.07, "oxygen_bond_angstrom": 1.87, "share_of_its_oxygens_on_Si": 0.22, "share_of_its_oxygens_on_Hf": 0.56}, "Tc": {"effective_coordination_number": 3.89, "oxygen_bond_angstrom": 1.72, "share_of_its_oxygens_on_Si": 0.15, "share_of_its_oxygens_on_Hf": 0.35}}, "Si_O_Si_bridges": 44, "oxygens_on_one_Si": 7, "O_O_bonds": 0}, "structure_from_the_learned_potentials": {"cell_angstrom": [10.5, 10.5, 32.0], "elements": "O O O O O Si O Si O O O O Si O Si O Si O Si O O O O Si O Si Si Si O Si O O O Si O Si Si O Si Si O O Si O O Si O Si O O O O O O O Si Si O O O O Si O O O O O O Si O O Si O Hf O O O O Hf Hf O O Hf O O Hf O O Hf O Hf O O O O O Hf O Hf O O O O O O O Hf O O O Hf Hf Hf O O Hf O Hf Hf O O O Hf Hf Hf O O O O O O Hf Hf Hf O O Hf O O O O O O Hf Tc Tc O O O O O O Tc O O O O O O O O O Nb O O O O Nb O O O Tc O O O Tc O Tc", "tags": "0001011101010110011000000001011011100000001011011100110001011111101111011222212112112211212122221211222212212112211212122211112221121112111112121111111111111111111111111111111111", "positions_angstrom": [[1.98, 3.914, 8.03], [7.871, 2.614, 8.148], [5.545, 5.747, 6.652], [2.096, 7.619, 10.19], [4.013, 0.08, 6.072], [1.086, 0.224, 12.063], [3.594, 7.37, 12.171], [0.526, 5.006, 11.843], [9.98, 6.447, 5.27], [6.577, 4.785, 18.045], [4.756, 4.007, 8.419], [4.796, 7.767, 10.053], [0.583, 4.335, 8.759], [6.738, 1.294, 11.429], [3.482, 8.253, 10.807], [0.914, 9.46, 9.009], [7.845, 2.907, 6.533], [0.036, 3.622, 12.477], [0.713, 8.443, 10.231], [8.814, 4.104, 6.011], [8.344, 1.584, 5.697], [6.611, 7.559, 8.329], [1.002, 4.284, 5.616], [5.262, 9.753, 6.688], [1.362, 9.98, 6.495], [8.335, 0.04, 6.219], [10.143, 5.045, 6.11], [0.228, 2.419, 13.504], [5.351, 8.254, 6.064], [6.973, 2.905, 11.514], [10.364, 1.041, 12.73], [2.798, 0.661, 8.323], [9.832, 6.072, 12.149], [7.707, 0.129, 10.859], [4.168, 2.606, 14.726], [9.176, 7.733, 5.908], [5.084, 4.227, 6.85], [10.095, 8.07, 7.205], [2.203, 3.553, 6.442], [0.196, 9.522, 7.56], [6.27, 3.27, 6.282], [4.989, 9.603, 8.275], [2.97, 0.813, 9.923], [9.394, 0.018, 7.475], [8.856, 0.856, 9.97], [4.426, 3.699, 9.969], [2.123, 1.965, 6.137], [3.409, 5.743, 12.111], [5.978, 8.525, 18.619], [5.797, 3.698, 10.8], [6.756, 10.362, 6.559], [8.835, 9.25, 5.291], [4.426, 5.15, 13.218], [6.889, 9.566, 10.015], [10.26, 2.956, 8.932], [2.582, 0.539, 6.724], [6.294, 7.138, 6.781], [3.478, 9.9, 10.667], [7.734, 7.048, 6.1], [8.341, 9.79, 12.104], [8.328, 3.27, 10.698], [8.874, 6.868, 11.146], [9.528, 2.531, 14.634], [1.878, 5.457, 12.567], [9.826, 7.621, 10.085], [10.331, 5.324, 7.713], [6.938, 3.298, 13.082], [0.717, 4.961, 10.233], [8.848, 2.396, 9.419], [1.608, 1.084, 10.79], [3.7, 4.014, 6.033], [5.86, 8.626, 9.24], [0.35, 5.394, 19.852], [1.847, 7.365, 25.202], [5.344, 0.682, 26.73], [0.096, 0.996, 24.904], [5.343, 3.489, 26.668], [7.19, 7.104, 21.104], [8.848, 2.115, 25.197], [2.037, 1.144, 21.431], [5.337, 7.648, 23.045], [1.844, 0.682, 26.725], [3.69, 3.75, 22.627], [5.133, 2.798, 18.65], [5.348, 8.742, 26.676], [5.348, 7.366, 25.207], [1.981, 4.876, 22.567], [0.361, 0.054, 21.76], [3.598, 10.031, 26.302], [1.701, 7.714, 23.105], [0.098, 10.033, 26.3], [6.849, 4.553, 20.644], [3.596, 0.997, 24.91], [8.847, 5.93, 26.727], [5.342, 5.929, 26.73], [7.101, 8.774, 24.725], [9.127, 1.219, 21.313], [0.096, 6.249, 24.908], [0.33, 3.295, 19.152], [8.516, 9.902, 21.967], [1.845, 5.929, 26.723], [3.596, 6.249, 24.907], [1.843, 3.489, 26.663], [7.096, 6.25, 24.915], [8.405, 6.754, 18.528], [3.59, 3.519, 24.713], [0.094, 4.778, 26.292], [3.23, 10.262, 22.075], [0.096, 8.769, 24.722], [5.942, 9.697, 21.196], [7.225, 2.901, 19.174], [3.592, 4.779, 26.294], [5.345, 2.115, 25.201], [8.843, 2.342, 23.056], [1.922, 1.842, 19.503], [7.098, 10.032, 26.306], [4.064, 10.425, 19.185], [1.845, 2.114, 25.194], [7.181, 8.546, 22.54], [1.85, 8.74, 26.671], [8.845, 3.491, 26.666], [0.091, 3.52, 24.709], [0.271, 3.982, 22.732], [5.416, 6.096, 21.192], [10.485, 8.623, 22.372], [9.955, 7.397, 20.874], [7.094, 3.523, 24.715], [7.097, 1.0, 24.916], [8.848, 8.741, 26.679], [5.38, 4.952, 22.812], [3.695, 2.347, 21.175], [7.095, 4.78, 26.299], [7.025, 3.488, 22.557], [3.45, 8.403, 22.398], [8.864, 7.62, 23.166], [8.851, 0.683, 26.727], [8.721, 5.785, 20.427], [1.884, 2.334, 23.087], [5.398, 2.447, 23.133], [6.713, 0.68, 18.867], [2.155, 4.015, 18.416], [3.605, 8.773, 24.72], [4.562, 0.223, 14.037], [8.848, 7.368, 25.208], [7.762, 9.472, 13.839], [9.259, 1.91, 16.315], [2.553, 6.564, 18.988], [7.76, 2.394, 16.988], [1.66, 8.402, 20.703], [0.044, 2.72, 17.135], [7.257, 2.106, 21.056], [7.541, 0.436, 14.683], [1.097, 7.143, 19.564], [0.222, 2.749, 21.153], [0.404, 7.891, 18.245], [7.364, 6.867, 11.168], [8.826, 5.114, 16.286], [9.572, 0.287, 16.497], [9.218, 1.692, 19.355], [6.849, 7.077, 16.294], [4.128, 7.495, 20.797], [0.616, 9.249, 11.627], [5.452, 3.885, 14.149], [6.329, 8.619, 13.789], [2.202, 0.014, 13.227], [6.162, 4.629, 15.506], [3.592, 4.908, 10.699], [3.526, 3.219, 19.403], [3.828, 2.18, 10.157], [8.898, 4.129, 19.15], [3.997, 4.69, 20.558], [3.165, 1.027, 14.496], [1.696, 2.34, 14.141], [2.735, 0.48, 16.005], [9.016, 4.849, 22.219], [7.629, 5.898, 17.198], [8.946, 8.55, 14.582], [5.657, 9.94, 19.467]]}, "structure_after_r2SCAN": {"cell_angstrom": [10.5, 10.5, 32.0], "elements": "O O O O O Si O Si O O O O Si O Si O Si O Si O O O O Si O Si Si Si O Si O O O Si O Si Si O Si Si O O Si O O Si O Si O O O O O O O Si Si O O O O Si O O O O O O Si O O Si O Hf O O O O Hf Hf O O Hf O O Hf O O Hf O Hf O O O O O Hf O Hf O O O O O O O Hf O O O Hf Hf Hf O O Hf O Hf Hf O O O Hf Hf Hf O O O O O O Hf Hf Hf O O Hf O O O O O O Hf Tc Tc O O O O O O Tc O O O O O O O O O Nb O O O O Nb O O O Tc O O O Tc O Tc", "tags": "0001011101010110011000000001011011100000001011011100110001011111101111011222212112112211212122221211222212212112211212122211112221121112111112121111111111111111111111111111111111", "positions_angstrom": [[1.98, 3.914, 8.03], [7.871, 2.614, 8.148], [5.545, 5.747, 6.652], [2.081, 7.657, 10.253], [4.013, 0.08, 6.072], [1.166, 0.249, 12.127], [3.674, 7.397, 12.17], [0.558, 5.02, 11.846], [9.98, 6.447, 5.27], [7.663, 5.126, 18.125], [4.756, 4.007, 8.419], [4.771, 7.761, 10.005], [0.583, 4.335, 8.759], [6.783, 1.374, 11.513], [3.496, 8.271, 10.812], [0.914, 9.46, 9.009], [7.845, 2.907, 6.533], [0.202, 3.617, 12.528], [0.705, 8.493, 10.275], [8.814, 4.104, 6.011], [8.344, 1.584, 5.697], [6.611, 7.559, 8.329], [1.002, 4.284, 5.616], [5.262, 9.753, 6.688], [1.362, 9.98, 6.495], [8.335, 0.04, 6.219], [10.143, 5.045, 6.11], [0.579, 2.492, 13.602], [5.351, 8.254, 6.064], [7.026, 2.99, 11.556], [10.551, 1.094, 12.948], [2.798, 0.661, 8.323], [9.79, 6.005, 12.131], [7.683, 0.169, 10.919], [4.525, 2.495, 14.725], [9.176, 7.733, 5.908], [5.084, 4.227, 6.85], [10.095, 8.07, 7.205], [2.203, 3.553, 6.442], [0.196, 9.522, 7.56], [6.27, 3.27, 6.282], [4.989, 9.603, 8.275], [2.975, 0.831, 9.925], [9.394, 0.018, 7.475], [8.819, 0.877, 9.984], [4.449, 3.716, 9.984], [2.123, 1.965, 6.137], [3.444, 5.771, 12.136], [6.932, 9.055, 19.068], [5.818, 3.711, 10.813], [6.756, 10.362, 6.559], [8.835, 9.25, 5.291], [4.407, 5.148, 13.268], [6.834, 9.609, 10.077], [10.26, 2.956, 8.932], [2.582, 0.539, 6.724], [6.294, 7.138, 6.781], [3.502, 9.917, 10.643], [7.734, 7.048, 6.1], [8.358, 9.848, 12.149], [8.358, 3.327, 10.685], [8.86, 6.859, 11.155], [10.237, 2.794, 14.98], [1.884, 5.579, 12.535], [9.824, 7.658, 10.141], [10.331, 5.324, 7.713], [7.081, 3.491, 13.088], [0.725, 4.962, 10.228], [8.843, 2.411, 9.428], [1.623, 1.098, 10.811], [3.7, 4.014, 6.033], [5.867, 8.635, 9.25], [1.308, 5.911, 20.327], [2.868, 7.953, 25.668], [6.366, 1.27, 27.195], [1.118, 1.583, 25.369], [6.365, 4.077, 27.133], [8.203, 7.65, 21.565], [9.869, 2.702, 25.663], [3.028, 1.711, 21.884], [6.367, 8.216, 23.504], [2.866, 1.27, 27.19], [4.689, 4.323, 23.091], [6.139, 3.353, 19.14], [6.37, 9.33, 27.142], [6.369, 7.954, 25.672], [2.978, 5.438, 23.021], [1.356, 0.646, 22.287], [4.619, 10.618, 26.767], [2.727, 8.3, 23.557], [1.12, 10.62, 26.765], [7.827, 5.123, 21.004], [4.618, 1.584, 25.375], [9.868, 6.517, 27.193], [6.363, 6.516, 27.195], [8.122, 9.362, 25.19], [10.125, 1.77, 21.775], [1.118, 6.836, 25.373], [1.314, 3.831, 19.6], [9.515, 10.437, 22.349], [2.866, 6.516, 27.188], [4.618, 6.837, 25.373], [2.864, 4.077, 27.128], [8.117, 6.838, 25.38], [9.349, 7.245, 18.926], [4.611, 4.106, 25.178], [1.115, 5.366, 26.758], [4.24, 10.845, 22.51], [1.118, 9.357, 25.187], [6.928, 10.231, 21.65], [8.206, 3.428, 19.635], [4.614, 5.367, 26.759], [6.367, 2.702, 25.666], [9.857, 2.892, 23.518], [2.907, 2.399, 19.951], [8.119, 10.62, 26.771], [5.06, 10.985, 19.67], [2.867, 2.702, 25.659], [8.218, 9.095, 23.008], [2.871, 9.328, 27.137], [9.867, 4.078, 27.132], [1.113, 4.108, 25.174], [1.278, 4.529, 23.188], [6.411, 6.676, 21.642], [11.514, 9.188, 22.82], [10.942, 7.93, 21.322], [8.116, 4.111, 25.18], [8.118, 1.587, 25.382], [9.87, 9.329, 27.145], [6.398, 5.519, 23.251], [4.664, 2.936, 21.628], [8.116, 5.367, 26.764], [8.03, 4.061, 23.02], [4.488, 9.005, 22.905], [9.896, 8.193, 23.623], [9.873, 1.271, 27.192], [9.711, 6.312, 20.874], [2.878, 2.909, 23.544], [6.416, 3.016, 23.583], [7.72, 1.205, 19.347], [3.123, 4.547, 18.836], [4.627, 9.36, 25.185], [4.857, 0.195, 13.647], [9.869, 7.956, 25.673], [8.176, 9.662, 14.0], [10.223, 2.327, 16.747], [3.525, 7.082, 19.528], [8.747, 2.79, 17.434], [2.593, 9.022, 21.128], [1.069, 3.039, 17.522], [8.274, 2.691, 21.517], [7.931, 0.64, 14.777], [2.063, 7.702, 20.039], [1.214, 3.309, 21.589], [1.387, 8.395, 18.676], [7.348, 6.889, 11.149], [10.095, 5.473, 16.748], [10.379, 0.675, 16.805], [10.221, 2.231, 19.796], [8.087, 7.302, 16.456], [5.082, 8.049, 21.3], [0.597, 9.319, 11.656], [5.596, 4.016, 14.212], [6.875, 8.661, 14.257], [2.387, -0.022, 13.165], [6.203, 4.768, 15.598], [3.617, 4.921, 10.722], [4.51, 3.8, 19.857], [3.838, 2.198, 10.15], [9.869, 4.672, 19.516], [4.995, 5.262, 21.002], [3.529, 0.986, 14.294], [2.152, 2.38, 13.927], [3.204, 0.317, 15.773], [9.983, 5.374, 22.654], [8.826, 6.275, 17.556], [9.568, 8.929, 14.555], [6.644, 10.471, 19.928]]}, "run_times": ["melt and quench of 2 cells with the learned potential PET-MAD, 64 runs (178 atoms): 2,289 to 5,426 s each on 4 vCPUs (AMD EPYC, Intel Xeon).", "r²SCAN relaxation, 127 runs (178 atoms): 216 to 880 s each on 16 vCPUs (AMD EPYC, Intel Xeon).", "HSE06 single point, 4 runs (178 atoms): 954 to 1,669 s each on 16 vCPUs (AMD EPYC, Intel Xeon)."]}